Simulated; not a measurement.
{"material": "Zn(0001) on Ta₃N₅(110) (pseudobrookite structure)", "family": "metal films on covalent crystals", "design": {"metal": "Zn(0001)", "substrate": "Ta3N5(110)"}, "interface": "Zn(0001) on Ta₃N₅(110) (pseudobrookite structure)", "metal_structure": "hcp", "model": "A clean film on a clean face, at 0 K. It is strained to a common cell with at least six of its atoms to a layer, and never to a smaller one or a multiple of that, even where the two lattices match, so it usually meets the face at many different sites. The work of adhesion is the work to part them, or twice the metal's surface energy if that is less. The contact angle follows from it by the Young–Dupré equation.", "method": "r²SCAN+rVV10 with PAW at 450 eV, in the DFT code. The learned potential PET-MAD searched for the face's reconstruction and the film's placing, and DFT relaxed the lowest that it found, with the ceramic's lower half held and the film's outer layers rigid. There is no dipole correction. The metal's surface energy is for the film's own strain, by r²SCAN+rVV10, with its own PAW datasets and a smooth cutoff centred on 360 eV. The crystal was strained in the plane as the film is, and its planes' spacing was relaxed. A slab of eight such planes, with one cell in the plane and so no room to reconstruct, was relaxed along its normal, and counted from that crystal. Left free, its planes had moved sideways by under 0.5 Å. With no strain that method gives 0.58 J/m², against 0.58 at 450 eV in the DFT code. Each material's crystal, the ceramic's surface energy and an insulator's band edges were calculated once beforehand, and aren't among this design's timed runs. The crystals and edges are from the DFT code, and a surface energy whose method isn't given above is from the DFT code.", "check_against_measurements": {"summary": "This method failed its check. The work of adhesion was compared with published wetting, mostly read at second hand. Nearly all is of liquid drops, whose works were divided by 0.78, the median ratio of the liquids' measured tensions to the calculated surface energies. On 27 pairs, changes were 0.65 J/m² off, where 0.45 was allowed and predicting none gives 0.61, and the values were 0.7 J/m² too high on average, perhaps because the measured faces were oxidised. Changes of metal on one crystal were 0.44 off, against 0.70, and changes of crystal 0.92, against 0.36. The angle was not scored, and the height and the barrier are unchecked. Only six of the listed crystals were compared, and no film of Sb, Bi or a compound.", "properties": {}}, "warnings": ["A barrier below about 1 eV may be no barrier at all, since r²SCAN's Fermi level stops near its own conduction edge, which lies up to 0.8 eV below HSE06's."], "caution": "Some of these results are doubtful; see the notes after them.", "work_of_adhesion_J_per_m2": 0.88, "work_to_part_J_per_m2": 0.88, "work_to_part_before_sides_relax_J_per_m2": 1.21, "work_to_part_by_PET_MAD_J_per_m2": 0.57, "given_back_as_sides_relax_J_per_m2": {"film": 0.17, "ceramic": 0.16}, "contact_angle_degrees": 74, "metal_surface_energy_J_per_m2": 0.69, "ceramic_surface_energy_mean_of_both_faces_J_per_m2": 1.48, "first_layer_above_highest_ceramic_atom_angstrom": 2.11, "first_layer_to_nearest_ceramic_atom": {"Zn–N": {"least_angstrom": 2.04, "mean_angstrom": 2.83, "film_atoms": 18, "film_atoms_near_the_least": 7, "near_means_within_angstrom": 0.35}, "Zn–Ta": {"least_angstrom": 2.9, "mean_angstrom": 3.33, "film_atoms": 18, "film_atoms_near_the_least": 10, "near_means_within_angstrom": 0.35}}, "in_the_top_angstrom_of_a_cell_of_the_bare_face": "5 N and 3 Ta", "area_angstrom2": 112.4, "film_principal_strains": [0.0655, -0.012], "angle_as_laid_between_film_shortest_in_plane_bond_and_face_shortest_repeat_degrees": 0.0, "k_mesh": [5, 2, 1], "electron_barrier_with_HSE06_edges_eV": 0.28, "ceramic_HSE06_gap_on_its_mesh_eV": 2.29, "barrier_range_over_the_middle_atoms_eV": 0.16, "barrier_definition": "The bulk's HSE06 conduction edge, lined up on the electrostatic potential at the slab's middle atoms, less the slab's r²SCAN+rVV10 Fermi level. The range is the span of those atoms' line-ups. That span is between single sites of a thin, relaxed slab, and isn't the mean's error. In 173 test designs the innermost atoms alone moved the mean by at most about 0.25 eV.", "bulk_HSE06_and_r2SCAN_edges_seconds_on_16_CPUs": 50, "crystals": ["Ta₃N₅ is indexed in Cmcm, with a = 3.869 Å, b = 10.242 Å, c = 10.269 Å, as DFT relaxed it. It started from the Crystallography Open Database's entry 1005006, which PET-MAD relaxed first."], "structure_relaxed_by_PET_MAD": {"cell_angstrom": [[0.0, 5.474, 0.0], [-20.538, 0.0, 0.0], [0.0, 0.0, 29.835]], "elements": ["N", "N", "N", "N", "N", "N", "Ta", "Ta", "Ta", "Ta", "Ta", "Ta", "N", "N", "N", "N", "N", "N", "N", "N", "Ta", "Ta", "Ta", "Ta", "Ta", "Ta", "N", "N", "N", "N", "N", "N", "N", "N", "N", "N", "N", "N", "Ta", "Ta", "Ta", "Ta", "Ta", "Ta", "N", "N", "N", "N", "N", "N", "N", "N", "Ta", "Ta", "Ta", "Ta", "Ta", "Ta", "N", "N", "N", "N", "N", "N", "N", "N", "N", "N", "N", "N", "Ta", "Ta", "Ta", "Ta", "Ta", "Ta", "N", "N", "N", "N", "N", "N", "N", "N", "Ta", "Ta", "Ta", "Ta", "Ta", "Ta", "N", "N", "N", "N", "N", "N", "Zn", "Zn", "Zn", "Zn", "Zn", "Zn", "Zn", "Zn", "Zn", "Zn", "Zn", "Zn", "Zn", "Zn", "Zn", "Zn", "Zn", "Zn", "Zn", "Zn", "Zn", "Zn", "Zn", "Zn", "Zn", "Zn", "Zn", "Zn", "Zn", "Zn", "Zn", "Zn", "Zn", "Zn", "Zn", "Zn", "Zn", "Zn", "Zn", "Zn", "Zn", "Zn", "Zn", "Zn", "Zn", "Zn", "Zn", "Zn", "Zn", "Zn", "Zn", "Zn", "Zn", "Zn", "Zn", "Zn", "Zn", "Zn", "Zn", "Zn", "Zn", "Zn", "Zn", "Zn", "Zn", "Zn", "Zn", "Zn", "Zn", "Zn", "Zn", "Zn"], "positions_angstrom": [[-0.776, 0.036, 5.5], [-11.045, 0.036, 5.5], [-4.36, 0.037, 5.501], [-14.629, 0.037, 5.501], [-7.702, 4.826, 5.829], [-17.972, 4.826, 5.829], [-2.567, 4.678, 6.057], [-12.836, 4.678, 6.057], [-5.754, 4.143, 6.212], [-16.023, 4.143, 6.212], [-9.651, 4.142, 6.213], [-19.92, 4.142, 6.213], [-1.256, 3.118, 6.431], [-11.525, 3.118, 6.431], [-3.881, 3.115, 6.414], [-14.15, 3.115, 6.414], [-9.062, 2.206, 6.679], [-19.332, 2.206, 6.679], [-6.342, 2.207, 6.684], [-16.611, 2.207, 6.684], [-4.527, 1.451, 7.017], [-14.796, 1.451, 7.017], [-0.609, 1.45, 7.02], [-10.878, 1.45, 7.02], [-7.702, 0.859, 7.236], [-17.971, 0.859, 7.236], [-2.568, 0.352, 7.558], [-12.837, 0.352, 7.558], [-9.551, 5.156, 7.774], [-19.82, 5.156, 7.774], [-5.855, 5.155, 7.775], [-16.124, 5.155, 7.775], [-0.764, 1.585, 9.109], [-11.033, 1.585, 9.109], [-4.371, 1.586, 9.109], [-14.64, 1.586, 9.109], [-7.702, 0.893, 9.326], [-17.972, 0.893, 9.326], [-2.568, 0.529, 9.588], [-12.837, 0.529, 9.588], [-5.751, 5.379, 9.769], [-16.02, 5.379, 9.769], [-9.652, 5.379, 9.769], [-19.921, 5.379, 9.769], [-1.223, 4.551, 10.082], [-11.492, 4.551, 10.082], [-3.912, 4.551, 10.082], [-14.181, 4.551, 10.082], [-9.046, 3.641, 10.392], [-19.321, 3.638, 10.406], [-6.359, 3.643, 10.397], [-16.631, 3.645, 10.396], [-4.528, 2.816, 10.659], [-14.796, 2.816, 10.657], [-0.609, 2.813, 10.676], [-10.88, 2.813, 10.661], [-7.708, 2.177, 10.89], [-17.975, 2.175, 10.904], [-2.572, 1.816, 11.159], [-12.84, 1.823, 11.16], [-9.488, 1.143, 11.392], [-19.748, 1.132, 11.42], [-5.918, 1.147, 11.391], [-16.177, 1.155, 11.386], [-0.767, 3.057, 12.74], [-11.014, 3.061, 12.706], [-4.386, 3.053, 12.711], [-14.664, 3.065, 12.709], [-7.714, 2.382, 13.006], [-17.963, 2.38, 13.013], [-2.575, 1.876, 13.192], [-12.837, 1.925, 13.201], [-5.775, 1.278, 13.433], [-16.037, 1.311, 13.425], [-9.645, 1.291, 13.444], [-19.908, 1.299, 13.499], [-1.208, 0.483, 13.688], [-11.479, 0.55, 13.759], [-3.939, 0.535, 13.807], [-14.208, 0.575, 13.811], [-9.03, 5.097, 14.116], [-19.344, 5.181, 14.453], [-6.382, 5.073, 14.087], [-16.666, 5.079, 13.991], [-4.526, 4.109, 14.268], [-14.773, 4.144, 14.258], [-0.711, 4.097, 14.324], [-10.907, 4.13, 14.26], [-7.72, 3.569, 14.53], [-17.919, 3.596, 14.537], [-2.603, 3.373, 14.738], [-12.836, 3.475, 14.65], [-9.56, 2.666, 15.011], [-19.804, 2.698, 14.952], [-5.877, 2.644, 14.999], [-16.126, 2.69, 15.031], [-19.49, 2.645, 16.969], [-15.097, 2.364, 16.82], [-17.379, 4.043, 17.514], [-19.435, 5.473, 16.602], [-10.341, 2.132, 16.808], [-12.766, 3.689, 16.753], [-14.935, 5.185, 17.358], [-17.334, 1.187, 17.546], [-5.829, 1.888, 16.835], [-8.06, 3.47, 17.527], [-10.53, 5.021, 17.389], [-12.716, 1.092, 17.4], [-1.175, 1.434, 17.458], [-3.119, 2.968, 16.75], [-5.777, 4.767, 17.41], [-8.109, 0.639, 17.422], [-1.045, 4.323, 17.53], [-3.412, 0.189, 17.172], [-18.006, 2.679, 19.703], [-13.446, 2.441, 19.643], [-15.684, 3.87, 19.57], [-17.992, 5.407, 19.792], [-8.896, 2.123, 19.602], [-11.182, 3.603, 19.538], [-13.418, 5.127, 19.617], [-15.67, 1.17, 19.616], [-4.332, 1.92, 19.024], [-6.527, 3.296, 19.66], [-8.907, 4.875, 19.694], [-11.18, 0.92, 19.692], [-20.219, 1.41, 19.591], [-2.059, 3.013, 19.642], [-4.291, 4.577, 19.688], [-6.542, 0.611, 19.721], [-20.23, 4.162, 19.71], [-2.035, 0.296, 19.702], [-19.484, 2.751, 21.965], [-14.92, 2.447, 21.965], [-17.202, 3.967, 21.965], [-19.484, 5.488, 21.965], [-10.356, 2.143, 21.965], [-12.638, 3.663, 21.965], [-14.92, 5.184, 21.965], [-17.202, 1.23, 21.965], [-5.792, 1.838, 21.965], [-8.074, 3.359, 21.965], [-10.356, 4.88, 21.965], [-12.638, 0.926, 21.965], [-1.228, 1.534, 21.965], [-3.51, 3.055, 21.965], [-5.792, 4.576, 21.965], [-8.074, 0.622, 21.965], [-1.228, 4.272, 21.965], [-3.51, 0.318, 21.965], [-17.962, 2.65, 24.335], [-13.398, 2.345, 24.335], [-15.68, 3.866, 24.335], [-17.962, 5.387, 24.335], [-8.834, 2.041, 24.335], [-11.116, 3.562, 24.335], [-13.398, 5.082, 24.335], [-15.68, 1.129, 24.335], [-4.27, 1.737, 24.335], [-6.552, 3.258, 24.335], [-8.834, 4.778, 24.335], [-11.116, 0.825, 24.335], [-20.244, 1.433, 24.335], [-1.988, 2.954, 24.335], [-4.27, 4.474, 24.335], [-6.552, 0.521, 24.335], [-20.244, 4.17, 24.335], [-1.988, 0.216, 24.335]]}, "structure_relaxed_by_DFT": {"cell_angstrom": [[0.0, 5.474, 0.0], [-20.538, 0.0, 0.0], [0.0, 0.0, 29.835]], "elements": ["N", "N", "N", "N", "N", "N", "Ta", "Ta", "Ta", "Ta", "Ta", "Ta", "N", "N", "N", "N", "N", "N", "N", "N", "Ta", "Ta", "Ta", "Ta", "Ta", "Ta", "N", "N", "N", "N", "N", "N", "N", "N", "N", "N", "N", "N", "Ta", "Ta", "Ta", "Ta", "Ta", "Ta", "N", "N", "N", "N", "N", "N", "N", "N", "Ta", "Ta", "Ta", "Ta", "Ta", "Ta", "N", "N", "N", "N", "N", "N", "N", "N", "N", "N", "N", "N", "Ta", "Ta", "Ta", "Ta", "Ta", "Ta", "N", "N", "N", "N", "N", "N", "N", "N", "Ta", "Ta", "Ta", "Ta", "Ta", "Ta", "N", "N", "N", "N", "N", "N", "Zn", "Zn", "Zn", "Zn", "Zn", "Zn", "Zn", "Zn", "Zn", "Zn", "Zn", "Zn", "Zn", "Zn", "Zn", "Zn", "Zn", "Zn", "Zn", "Zn", "Zn", "Zn", "Zn", "Zn", "Zn", "Zn", "Zn", "Zn", "Zn", "Zn", "Zn", "Zn", "Zn", "Zn", "Zn", "Zn", "Zn", "Zn", "Zn", "Zn", "Zn", "Zn", "Zn", "Zn", "Zn", "Zn", "Zn", "Zn", "Zn", "Zn", "Zn", "Zn", "Zn", "Zn", "Zn", "Zn", "Zn", "Zn", "Zn", "Zn", "Zn", "Zn", "Zn", "Zn", "Zn", "Zn", "Zn", "Zn", "Zn", "Zn", "Zn", "Zn"], "positions_angstrom": [[-0.776, 0.036, 5.5], [-11.045, 0.036, 5.5], [-4.36, 0.037, 5.501], [-14.629, 0.037, 5.501], [-7.702, 4.826, 5.829], [-17.972, 4.826, 5.829], [-2.567, 4.678, 6.057], [-12.836, 4.678, 6.057], [-5.754, 4.143, 6.212], [-16.023, 4.143, 6.212], [-9.651, 4.142, 6.213], [-19.92, 4.142, 6.213], [-1.256, 3.118, 6.431], [-11.525, 3.118, 6.431], [-3.881, 3.115, 6.414], [-14.15, 3.115, 6.414], [-9.062, 2.206, 6.679], [-19.332, 2.206, 6.679], [-6.342, 2.207, 6.684], [-16.611, 2.207, 6.684], [-4.527, 1.451, 7.017], [-14.796, 1.451, 7.017], [-0.609, 1.45, 7.02], [-10.878, 1.45, 7.02], [-7.702, 0.859, 7.236], [-17.971, 0.859, 7.236], [-2.568, 0.352, 7.558], [-12.837, 0.352, 7.558], [-9.551, 5.156, 7.774], [-19.82, 5.156, 7.774], [-5.855, 5.155, 7.775], [-16.124, 5.155, 7.775], [-0.764, 1.585, 9.109], [-11.033, 1.585, 9.109], [-4.371, 1.586, 9.109], [-14.64, 1.586, 9.109], [-7.702, 0.893, 9.326], [-17.972, 0.893, 9.326], [-2.568, 0.529, 9.588], [-12.837, 0.529, 9.588], [-5.751, 5.379, 9.769], [-16.02, 5.379, 9.769], [-9.652, 5.379, 9.769], [-19.921, 5.379, 9.769], [-1.223, 4.551, 10.082], [-11.492, 4.551, 10.082], [-3.912, 4.551, 10.082], [-14.181, 4.551, 10.082], [-9.04, 3.645, 10.384], [-19.316, 3.641, 10.393], [-6.363, 3.645, 10.386], [-16.635, 3.648, 10.384], [-4.535, 2.818, 10.688], [-14.803, 2.82, 10.685], [-0.609, 2.817, 10.704], [-10.871, 2.819, 10.685], [-7.706, 2.197, 10.922], [-17.975, 2.198, 10.925], [-2.569, 1.848, 11.13], [-12.841, 1.844, 11.13], [-9.503, 1.149, 11.36], [-19.756, 1.134, 11.389], [-5.91, 1.147, 11.363], [-16.168, 1.156, 11.36], [-0.751, 3.019, 12.738], [-11.012, 3.018, 12.704], [-4.407, 2.999, 12.716], [-14.668, 3.024, 12.711], [-7.719, 2.335, 12.972], [-17.95, 2.357, 12.974], [-2.58, 1.876, 13.182], [-12.836, 1.908, 13.18], [-5.753, 1.268, 13.417], [-16.012, 1.309, 13.4], [-9.667, 1.283, 13.412], [-19.917, 1.302, 13.464], [-1.206, 0.461, 13.671], [-11.492, 0.499, 13.74], [-3.928, 0.477, 13.768], [-14.202, 0.523, 13.784], [-9.033, 5.052, 14.042], [-19.337, 5.182, 14.431], [-6.378, 5.037, 14.068], [-16.666, 5.051, 13.937], [-4.525, 4.101, 14.294], [-14.776, 4.138, 14.286], [-0.699, 4.118, 14.332], [-10.902, 4.122, 14.279], [-7.722, 3.548, 14.512], [-17.917, 3.587, 14.511], [-2.601, 3.306, 14.684], [-12.838, 3.378, 14.623], [-9.556, 2.601, 14.97], [-19.782, 2.671, 14.921], [-5.896, 2.57, 14.961], [-16.131, 2.636, 14.995], [-19.483, 2.623, 16.949], [-15.077, 2.373, 16.875], [-17.346, 4.018, 17.388], [-19.457, 5.447, 16.632], [-10.301, 2.096, 16.837], [-12.703, 3.602, 16.723], [-14.922, 5.142, 17.243], [-17.304, 1.153, 17.38], [-5.776, 1.89, 16.879], [-8.041, 3.467, 17.391], [-10.47, 4.938, 17.292], [-12.674, 0.954, 17.213], [-1.187, 1.451, 17.312], [-3.226, 2.984, 16.783], [-5.764, 4.713, 17.277], [-8.071, 0.636, 17.322], [-1.113, 4.321, 17.328], [-3.462, 0.279, 17.147], [-17.996, 2.672, 19.556], [-13.428, 2.434, 19.398], [-15.686, 3.876, 19.444], [-17.985, 5.413, 19.611], [-8.899, 2.13, 19.452], [-11.174, 3.61, 19.484], [-13.406, 5.123, 19.474], [-15.671, 1.175, 19.452], [-4.296, 1.833, 19.295], [-6.522, 3.286, 19.48], [-8.895, 4.854, 19.536], [-11.17, 0.913, 19.511], [-20.249, 1.457, 19.481], [-2.036, 3.026, 19.454], [-4.275, 4.542, 19.548], [-6.556, 0.578, 19.532], [-20.216, 4.197, 19.476], [-2.014, 0.268, 19.528], [-19.5, 2.79, 21.788], [-14.936, 2.486, 21.788], [-17.218, 4.006, 21.788], [-19.5, 5.527, 21.788], [-10.372, 2.182, 21.788], [-12.654, 3.702, 21.788], [-14.936, 5.223, 21.788], [-17.218, 1.269, 21.788], [-5.808, 1.877, 21.788], [-8.09, 3.398, 21.788], [-10.372, 4.919, 21.788], [-12.654, 0.965, 21.788], [-1.244, 1.573, 21.788], [-3.526, 3.094, 21.788], [-5.808, 4.614, 21.788], [-8.09, 0.661, 21.788], [-1.244, 4.31, 21.788], [-3.526, 0.357, 21.788], [-17.979, 2.688, 24.158], [-13.415, 2.384, 24.158], [-15.697, 3.905, 24.158], [-17.979, 5.426, 24.158], [-8.851, 2.08, 24.158], [-11.133, 3.601, 24.158], [-13.415, 5.121, 24.158], [-15.697, 1.168, 24.158], [-4.286, 1.776, 24.158], [-6.569, 3.297, 24.158], [-8.851, 4.817, 24.158], [-11.133, 0.864, 24.158], [-20.261, 1.472, 24.158], [-2.005, 2.992, 24.158], [-4.286, 4.513, 24.158], [-6.569, 0.56, 24.158], [-20.261, 4.209, 24.158], [-2.005, 0.255, 24.158]]}, "notes_on_the_results": {"warnings": ["To fit the cell, the film's area is enlarged by over 5%. The metal's surface energy is that strained film's. The comparison with measurements used unstrained ones, so it doesn't test this one.", "The work to part, the contact angle and any cap on the work of adhesion are the strained film's too. A thick film or a drop would shed the strain, and its values would need a less strained cell."]}, "run_times": ["search of a film's placings with PET-MAD (168 atoms): 163 s on 16 vCPUs (AMD EPYC).", "r²SCAN+rVV10 relaxation of a slab, 5 runs (72 to 168 atoms): 57 to 983 s each on 16 vCPUs (AMD EPYC, Intel Xeon).", "r²SCAN+rVV10 levels of a slab (168 atoms): 289 s on 16 vCPUs (Intel Xeon).", "r²SCAN+rVV10 relaxation of a metal's crystal and slab, 4 runs (2 atoms): 11 to 63 s each on 16 vCPUs (AMD EPYC, Intel Xeon)."]}